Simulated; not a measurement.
{"formula": "Lu0.5Sc1.5Si2O7", "space_group": "C2/m", "property": "random alloy", "of": {"alloy": "(Lu1-xScx)2Si2O7", "x": 0.75}, "method": {"name": "r²SCAN on a special quasirandom cell of 110 atoms, at 0 K and without the entropy of mixing; the gap is HSE06's without spin–orbit coupling, self-consistent on one k-point, plus what a dense mesh adds in the end members, and with degenerate band edges averaged", "program": "The DFT code, and icet 4.0 for the arrangement", "known_error": "In our tests on 19 crystals other than halides to which it gave over 6 eV, HSE06 missed the measured gap, mostly an edge of absorption, by 0.65 eV on average, and was usually too narrow; in 15 alloys, mostly of tetrahedral semiconductors, its bowing was 0.2 eV off on average."}, "notes": ["In our tests two codes' mixing energies differed by up to 1.3 meV per atom, which here would be 0.04 eV in the interaction parameter.", "The distances are means over each shared site's 6 nearest atoms.", "Coordinates of k are in the reciprocal axes of the conventional cell."], "values": {"band_gap_eV": 6.44, "band_gap_with_spin_orbit_eV": 6.37, "gap_type": "indirect", "valence_top_at": "Γ", "conduction_bottom_at": "zone-boundary point k = (0, 1, 0)", "least_direct_gap_eV": 6.64, "bowing_at_this_x_eV": 1.18, "bowing_with_spin_orbit_eV": 1.44, "end_members_gaps_in_this_structure_eV": {"Lu2Si2O7": 6.54, "Sc2Si2O7": 6.39}, "mixing_energy_meV_per_atom": 3.0, "interaction_parameter_eV_per_shared_site": 0.087, "formation_energy_eV_per_atom": -3.449, "density_g_per_cm3": 4.15, "volume_Å3_per_atom": 11.75, "volume_above_vegards_law_percent": -0.1, "mean_nearest_neighbour_distances_Å": {"Lu–O": 2.21, "Sc–O": 2.13}}, "structure": {"cell": {"a": 6.579, "b": 8.574, "c": 4.695, "beta": 102.59}, "sites": [[{"Lu": 0.25, "Sc": 0.75}, "4g", 0, 0.3089, 0], ["Si", "4i", 0.2228, 0, 0.4092], ["O", "2c", 0, 0, 0.5], ["O", "4i", 0.3911, 0, 0.7195], ["O", "8j", 0.2363, 0.156, 0.2152]], "relaxed_in": "r²SCAN", "starting_structure": "one between the relaxed Lu2Si2O7 and Sc2Si2O7, both begun in the structure of Lu2Si2O7, which is a measured one from the Crystallography Open Database"}, "ground_state": {"method": "r²SCAN", "program": "dft", "energy_above_hull_meV_per_atom": 3}, "notes_on_the_results": {"notes": ["The gap with spin–orbit coupling is HSE06's, less the 0.07 eV that the coupling takes from r²SCAN's gap in this cell.", "The bowing is of the gap from Γ to zone-boundary point k = (0, 1, 0), which is 7.47 eV in Lu2Si2O7 and 6.39 in Sc2Si2O7.", "The structure is the supercell's average, in Lu2Si2O7's symmetry, and the atoms lie up to 0.20 Å from its sites. A learned potential took the relaxation's first steps, and DFT finished it.", "The formation energy is relative to hcp Sc (ferromagnetic in r²SCAN, unlike the real metal; the moments lower that metal by about 40 meV per Sc atom), hcp Lu (ferromagnetic in r²SCAN, unlike the real metal; the moments lower that metal by about 25 meV per Lu atom), diamond Si and O₂ molecules."]}, "run_times": {"this_property": ["r²SCAN single point, 3 runs (11 atoms): from 6 s (75 k-points, spin-polarised) to 16 s (288 k-points) on 4 vCPUs, summing to 30 s.", "r²SCAN relaxation (11 atoms, 75 k-points, 5 steps): 9 s on 4 vCPUs (Intel Xeon 6975P-C).", "r²SCAN single point with band energies, 2 runs (11 atoms, 75 k-points): 8 s (bands at 5 k-points) and 14 s (bands at 114 k-points) on 4 vCPUs (Intel Xeon).", "The learned potential PET-MAD, first guess at the structure, which DFT may not use (11 atoms): 15 s on 4 vCPUs (AMD EPYC).", "r²SCAN single point, 3 runs (11 atoms): from 8 s (80 k-points) to 10 s (324 k-points) on 4 vCPUs (Intel Xeon), summing to 27 s.", "r²SCAN relaxation (11 atoms, 80 k-points, 4 steps): 8 s on 4 vCPUs (Intel Xeon).", "r²SCAN relaxation (110 atoms, 2×2×2 k-mesh, 4 steps): 34 s on 16 vCPUs (AMD EPYC).", "r²SCAN single point with band energies, 2 runs: 6 s (11 atoms, 80 k-points, bands at 145 k-points) and 32 s (110 atoms, 1 k-point, bands at 6 k-points) on 16 vCPUs (Intel Xeon).", "r²SCAN single point with band energies, 3 runs (11 atoms): from 5 s (80 k-points, bands at 11 k-points) to 6 s (10 k-points, bands at 5 k-points) on 4 vCPUs (Intel Xeon), summing to 16 s.", "The learned potential PET-MAD, relaxations of the shaken end members, with the choice of their supercell (110 atoms): 61 s on 4 vCPUs (Intel Xeon).", "HSE06 single point with band energies, 4 runs (11 atoms, bands at 5 k-points): from 9 s (36 k-points) to 16 s (10 k-points) on 16 vCPUs, summing to 46 s.", "icet and the learned potential PET-MAD, search for a special quasirandom structure, and its relaxation to start DFT from (110 atoms): 48 s on 4 vCPUs (Intel Xeon).", "r²SCAN+SOC single point with band energies, 2 runs (11 atoms, 10 k-points, bands at 5 k-points): 9 to 13 s each on 4 vCPUs (Intel Xeon).", "r²SCAN+SOC single point with band energies (110 atoms, 1 k-point, bands at 2 k-points): 58 s on 16 vCPUs (Intel Xeon).", "HSE06 single point with unfolded bands (110 atoms, 1 k-point, bands at 5 k-points): 19 min on 16 vCPUs (AMD EPYC).", "Together these used 6.3 vCPU-hours.", "Its runs, timed or not, include those on its pure end members."]}}